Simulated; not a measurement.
{"formula": "SrCa2AsN", "space_group": "P4/mmm", "property": "electronic permittivity and Born charges", "method": {"name": "HSE06 perturbation theory, with the ions held, on the structure from r²SCAN", "program": "dft", "known_error": "In our tests of HSE06 on 19 crystals without moments, the electronic permittivity was typically 2% from the measured one, and at worst 35% too low."}, "notes": ["The indices and the reflectance, at normal incidence, hold well below the gap and above the vibrations, and the polarisability is by Clausius and Mossotti's relation. A single permittivity is a mean over directions, and the single index and the reflectance follow from the mean electronic permittivity. The principal indices are listed lowest first, and the birefringence is their spread.", "Tensors have x along a and y in the plane of a and b, and a Born tensor is that of the atom at its site's listed position, with a row for each direction of the field.", "The structure's stability wasn't tested in HSE06."], "caution": "Some of these results are doubtful; see the notes after them.", "values": {"electronic_permittivity": 7.61, "refractive_index": 2.76, "principal_refractive_indices": [2.705, 2.705, 2.862], "birefringence": 0.157, "reflectance_below_the_gap": 0.219, "electronic_polarisability_Å3_per_formula_unit": 18.9, "electronic_permittivity_tensor": [[7.32, 0, 0], [0, 7.32, 0], [0, 0, 8.19]], "born_charges_e": [{"site": "Sr", "mean": 2.32, "tensor": [[2.36, 0, 0], [0, 2.36, 0], [0, 0, 2.23]]}, {"site": "Ca", "mean": 2.51, "tensor": [[2.36, 0, 0], [0, 2.45, 0], [0, 0, 2.71]]}, {"site": "As", "mean": -3.22, "tensor": [[-3.11, 0, 0], [0, -3.11, 0], [0, 0, -3.43]]}, {"site": "N", "mean": -4.11, "tensor": [[-4.06, 0, 0], [0, -4.06, 0], [0, 0, -4.22]]}]}, "structure": {"cell": {"a": 4.767, "c": 5.061}, "sites": [["Sr", "1a", 0, 0, 0], ["Ca", "2e", 0, 0.5, 0.5], ["As", "1c", 0.5, 0.5, 0], ["N", "1b", 0, 0, 0.5]], "relaxed_in": "r²SCAN", "starting_structure": "a calculated one from the Alexandria database"}, "ground_state": {"method": "r²SCAN", "program": "dft", "energy_above_hull_meV_per_atom": 32, "magnetic_order": "none"}, "notes_on_the_results": {"notes": ["Where the gap without exact exchange is narrow or closed, as it is here, HSE06's electronic permittivity can be far off.", "The remaining notes are on the crystal's structure and ground state.", "At its size, the gap in r²SCAN is typically 20 to 40% too narrow, by our tests, and can be under half the real one."]}, "run_times": {"this_property": ["HSE06 single point (5 atoms, 5×5×5 k-mesh): 18 s on 16 vCPUs (Intel Xeon).", "HSE06 DFPT permittivity and Born charges with their ground state (5 atoms, 5×5×5 k-mesh, 8×8×8 non-uniform k-mesh for the field's response in a reduced basis, 3×3×3 k-mesh for the exact exchange in that response): 8.3 min on 16 vCPUs (Intel Xeon).", "Together these used 2.3 vCPU-hours."]}}